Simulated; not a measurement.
{"formula": "Al4Cr2O9", "space_group": "P-3c1", "property": "surface energy and band edges", "of": {"face": "(0 0 0 1)", "terminations": ["Cr, with 3 O at 0.90 Å beneath it as cut", "Al, with 3 O at 0.89 Å beneath it as cut"]}, "method": {"name": "r²SCAN+U (U = 1 eV on Cr) on a slab, with HSE06 for the band edges that are marked so", "program": "dft", "known_error": "Magnets with a gap are untested, and on ten faces of other crystals ionisation energies were on average 0.8 eV too low in r²SCAN and 0.4 eV off in HSE06, and up to 1.7 and 1.1 too low. No slab in those tests had a U."}, "notes": ["The slab was started in the crystal's magnetic order, and no other was tried at the face.", "The band edges are the crystal's own, and leave out the face's states in the gap, which either side may hold.", "The moments are sizes, for each element's outermost atoms, however deep those lie. Each is within a sphere whose radius is about 0.4 of its atom's shortest bond, so a change in that bond at the face changes the value by that alone.", "The cut breaks 14.8 Al–O (1.96 Å) and 14.8 Cr–O (2.03 Å) bonds per nm², for the two new faces together.", "The slab's two sides differ, so its energy and stress are their means, and any pair of numbers is in the order of the terminations.", "With a U, the d or f electrons at a face may have several states, and no other was sought.", "The slab is bare and stoichiometric. A learned potential (PET-OMat) chose its cut and starting positions, from which r²SCAN+U relaxed it, with its middle held. A reconstruction may have been missed.", "The remaining notes are on the crystal's structure and ground state.", "In our tests on oxides, the gap in r²SCAN with a U missed measured ones by 0.5 eV on average, and was about as often too wide as too narrow.", "r²SCAN+U can choose the wrong magnetic order, or give one to a crystal that really has none."], "structure": {"cell": {"a": 4.843, "c": 13.16}, "sites": [["Al", "4d", "1/3", "2/3", 0.019], ["Al", "4d", "1/3", "2/3", 0.3176], ["Cr", "4c", 0, 0, 0.1505], ["O", "6f", 0.3191, 0, 0.25], ["O", "12g", 0.0279, 0.3724, 0.9179]], "relaxed_in": "r²SCAN+U (U = 1 eV on Cr)", "starting_structure": "a calculated one from the Alexandria database", "slab": {"atoms": 120, "thickness_A": 26.3, "surface_cell": {"a": 4.84, "b": 8.39, "gamma": 90.0}}}, "values": {"mean_surface_energy_J_per_m2": 1.85, "ionisation_energy_eV": [4.88, 5.99], "electron_affinity_eV": [1.01, 2.12], "ionisation_energy_hse06_eV": [5.5, 6.91], "electron_affinity_hse06_eV": [0.11, 1.52], "filled_surface_states_above_valence_top_eV": 0.22, "empty_surface_states_below_conduction_bottom_eV": 1.26, "mean_tensile_surface_stress_averaged_over_directions_N_per_m": -2.2, "outer_atoms_move_out_from_slab_middle_A": [{"Cr": -0.39}, {"Al": -0.79}], "moment_within_spheres_of_topmost_atoms_μB": [{"Cr": 2.19}, {"Cr": 2.43}], "their_moment_within_spheres_in_the_crystal_μB": [{"Cr": 2.41}, {"Cr": 2.41}]}, "ground_state": {"method": "r²SCAN+U", "program": "dft", "energy_above_hull_meV_per_atom": 16, "magnetic_order": "antiferromagnetic"}, "notes_on_the_results": {"notes": ["Another cut of this face gives 1.83 J/m²."]}, "run_times": {"this_property": ["The learned potential PET-OMat, first guess at the structure, which DFT may not use (60 atoms): 14 s on 4 vCPUs (Intel Xeon).", "The learned potential PET-OMat, screening and relaxations of candidate slabs, 6 runs: from 9 s (at most 96 atoms) to 8.8 min (at most 200 atoms, 8 faces) on 16 vCPUs, summing to 18 min.", "r²SCAN+U single point, 16 runs (spin-polarised): from 10 s (60 atoms, 6 k-points, cell with vacuum) to 12 min (300 atoms, 6 k-points, cell with vacuum) on 16 vCPUs, summing to 38 min.", "r²SCAN+U relaxation in a fixed cell, 8 runs (spin-polarised, cell with vacuum): from 49 s (120 atoms, 8 k-points, 4 steps) to 15 min (300 atoms, 4 k-points, 5 steps) on 16 vCPUs, summing to 29 min.", "r²SCAN+U single point with band energies, 6 runs (spin-polarised): from 6 s (60 atoms, 12 k-points, bands at 1 k-point) to 27 min (300 atoms, 6 k-points, bands at 14 k-points, cell with vacuum) on 16 vCPUs, summing to 44 min.", "HSE06 single point with band energies (60 atoms, 12 k-points, bands at 6 k-points, spin-polarised): 2.4 min on 32 vCPUs (Intel Xeon).", "HSE06 single point, 4 runs (spin-polarised, cell with vacuum): from 80 s (60 atoms, 6 k-points) to 9.6 min (180 atoms, 2 k-points) on 16 vCPUs, summing to 18 min.", "Together these used 41 vCPU-hours.", "These runs were for 4 cuts of its faces together."]}}